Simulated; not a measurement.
{"formula": "Gd2B4O9", "space_group": "P-1", "property": "surface energy and band edges", "of": {"face": "(1 0 0)", "termination": "half a plane of B, with O at 0.37 Å beneath it as cut"}, "method": {"name": "r²SCAN on a slab, with HSE06 for the band edges that are marked so", "program": "dft", "known_error": "Magnets with a gap are untested, and on ten faces of other crystals ionisation energies were on average 0.8 eV too low in r²SCAN and 0.4 eV off in HSE06, and up to 1.7 and 1.1 too low."}, "notes": ["The slab was started in the crystal's magnetic order, and no other was tried at the face.", "The band edges are the crystal's own, and leave out the face's states in the gap.", "The moments are sizes, for each element's outermost atoms, however deep those lie. Each is within a sphere whose radius is about 0.4 of its atom's shortest bond, so a change in that bond at the face changes the value by that alone.", "The cut leaves half of one plane on each side, and a face that ends in a whole plane can have very different values.", "The cut breaks 12.6 Gd–O (2.37 to 2.61 Å) and 4.2 B–O (1.36 Å) bonds per nm², for the two new faces together.", "The slab's atoms weren't shaken in DFT, so any distortion that orders the orbitals at the face may have been missed. In our tests with a U on six faces whose ions have a choice of orbitals, shaking lowered two surface energies, by 12 and 23%.", "The slab is bare and stoichiometric. A learned potential (PET-OMat, with Tb for Gd) chose its cut and starting positions, from which r²SCAN relaxed it, with its middle held. A reconstruction may have been missed.", "The remaining notes are on the crystal's structure and ground state.", "The measured crystal that matches it was made under high pressure, and may be only metastable at normal pressure.", "The gap in r²SCAN is typically 20 to 30% too narrow, by our tests.", "r²SCAN can choose the wrong magnetic order, or give one to a crystal that really has none."], "caution": "The crystal's structure or ground state is in some doubt; see the notes after the results.", "structure": {"cell": {"a": 6.2, "b": 6.482, "c": 7.522, "alpha": 102.28, "beta": 97.06, "gamma": 102.55}, "sites": [["Gd", "2i", 0.0475, 0.0917, 0.2847], ["Gd", "2i", 0.3868, 0.6774, 0.3586], ["B", "2i", 0.1264, 0.3566, 0.6527], ["B", "2i", 0.1617, 0.6786, 0.9256], ["B", "2i", 0.2296, 0.3345, 0.981], ["B", "2i", 0.4949, 0.1487, 0.188], ["O", "2i", 0.0051, 0.7855, 0.0177], ["O", "2i", 0.0412, 0.5359, 0.7485], ["O", "2i", 0.0768, 0.8159, 0.4425], ["O", "2i", 0.2615, 0.2642, 0.7908], ["O", "2i", 0.2728, 0.5691, 0.0388], ["O", "2i", 0.2787, 0.4062, 0.5255], ["O", "2i", 0.3135, 0.864, 0.8805], ["O", "2i", 0.3604, 0.2818, 0.1401], ["O", "2i", 0.4337, 0.0482, 0.3226]], "relaxed_in": "r²SCAN", "starting_structure": "a measured one from the Crystallography Open Database", "slab": {"atoms": 90, "thickness_A": 17.9, "surface_cell": {"a": 6.48, "b": 7.52, "gamma": 102.3}}}, "values": {"surface_energy_J_per_m2": 0.89, "ionisation_energy_eV": 6.51, "electron_affinity_eV": 1.89, "ionisation_energy_hse06_eV": 7.33, "electron_affinity_hse06_eV": 0.07, "gap_at_face_eV": 3.97, "filled_surface_states_above_valence_top_eV": 0.3, "empty_surface_states_below_conduction_bottom_eV": 0.35, "tensile_surface_stress_averaged_over_directions_N_per_m": 0.6, "outer_atoms_move_out_from_slab_middle_A": {"B": -0.57}, "moment_within_spheres_of_topmost_atoms_μB": {"Gd": 6.84}, "their_moment_within_spheres_in_the_crystal_μB": {"Gd": 6.88}}, "ground_state": {"method": "r²SCAN", "program": "dft", "energy_above_hull_meV_per_atom": 0, "magnetic_order": "antiferromagnetic", "kind_of_order_is_decided_in_this_method": false}, "notes_on_the_results": {"notes": ["Relaxing forms new B–O bonds of 1.39 Å in place of severed ones.", "Another cut of this face gives 0.89 J/m².", "The remaining notes are on the crystal's structure and ground state.", "The magnetic order is undecided, since the lowest states are too close to rank with confidence.", "The gap depends on the order: in r²SCAN and on the same k-points, another state, with a net moment of 7.0 μB per formula unit, has a gap that is 0.05 eV narrower."]}, "run_times": {"this_property": ["The learned potential PET-OMat, first guess at the structure, which DFT may not use (30 atoms): 12 s on 4 vCPUs (AMD EPYC).", "The learned potential PET-OMat, screening and relaxations of candidate slabs, 4 runs: from 97 s (at most 96 atoms, 1 face) to 20 min (at most 96 atoms, 12 faces) on 16 vCPUs (AMD EPYC), summing to 33 min.", "r²SCAN relaxation in a fixed cell, 8 runs (spin-polarised, cell with vacuum): from 60 s (60 atoms, 9 k-points, 6 steps) to 2.1 min (90 atoms, 9 k-points, 6 steps) on 16 vCPUs (AMD EPYC), summing to 13 min.", "r²SCAN single point, 12 runs (spin-polarised, cell with vacuum): from 20 s (60 atoms, 4 k-points) to 2.6 min (120 atoms, 12 k-points) on 16 vCPUs (AMD EPYC), summing to 12 min.", "r²SCAN single point, 3 runs (30 atoms, spin-polarised): from 55 s (48 k-points) to 2.2 min (60 k-points) on 4 vCPUs, summing to 4.7 min.", "r²SCAN single point with band energies, 6 runs (spin-polarised): from 10 s (30 atoms, 18 k-points, bands at 1 k-point) to 4.4 min (120 atoms, 12 k-points, bands at 17 k-points, cell with vacuum) on 16 vCPUs (AMD EPYC), summing to 13 min.", "HSE06 single point with band energies (30 atoms, 18 k-points, bands at 4 k-points, spin-polarised): 47 s on 16 vCPUs (AMD EPYC).", "HSE06 single point, 4 runs (4 k-points, spin-polarised, cell with vacuum): from 81 s (60 atoms) to 2.6 min (90 atoms) on 16 vCPUs (AMD EPYC), summing to 6.8 min.", "Together these used 21 vCPU-hours.", "These runs were for 4 cuts of its faces together."]}}